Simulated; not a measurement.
{"fragment": "B2", "formula": "B2", "face": "NiSi₂(111)", "about": "Part of a survey of atoms and small clusters of C, B, Si and P, some with N or O, which a precursor or co-reactant might leave in the thermal atomic layer deposition of NiSi2 on itself. The slab was cut from the crystal at rev-vdW-DF2's lattice (a = 5.437 Å), and is 10.9 Å thick, with its lowest 50% of atoms held and Si outermost. In rev-vdW-DF2 it had the lowest surface energy of 18 endings of 9 low-index faces that aren't polar, each in its smallest cell, at chemical potentials midway between those of the film's equilibria with its two neighbouring solids. In rev-vdW-DF2's tests of this slab with Cl, CO and an adatom, a finer k-mesh than the energies' moved an energy of adsorption by up to 0.02 eV (2.5%), a wider cell (where the site was the same) by 0.009 eV (1.1%), and more held layers by 0.01 eV (1.2%), where the percentages are of those energies' mean size.", "method": "Plane-wave PAW DFT. rev-vdW-DF2 made the structures and vibrations, from starts that learned potentials proposed, and r²SCAN+rVV10, optB88-vdW and RPBE are single points on those structures. optB88-vdW is close kin to rev-vdW-DF2, so their agreement shows little, and RPBE has no dispersion, so it binds large fragments too weakly. A star marks what is adsorbed. Each fragment is alone in its cell on a clean face, where a film that grows is crowded and rough. Energies are electronic, with no zero-point energy unless they say so. The slab is Ni36Si72, with its lowest 54 atoms held, in a cell of 1.15 nm² by 25 Å, with a dipole correction. Its k-mesh is 2×2 shifted for structures and 3×3 shifted for energies, which are extrapolated from a Gaussian smearing of 0.2 eV. Each energy had a search for lower electronic states. rev-vdW-DF2's also tested for a magnet, and the other methods have spin only where it found one. Free molecules and solids were relaxed in rev-vdW-DF2 too, in cells and meshes of their own, and each method has one cutoff for them and the slab. Atoms count as bonded within 1.22 times the sum of their covalent radii plus 0.1 Å, and hollows of different stacking aren't told apart. Wavenumbers are with the slab held still, so by the reduced mass the stretch of a bond to one of its atoms is too low, by up to about half where that atom is much the lighter.", "search": "The learned potential PET-MAD relaxed 40 starts, which were made by docking it at random sites. It then tried 16 changes to the lowest. Another learned potential relaxed 48 more starts. DFT relaxed 4 of the proposed structures.", "known_errors": ["Against 9 binding energies of H, O and small molecules on Ru, Rh and Ir, derived from measurements, the mean absolute error was 0.33 eV (29% of the mean size) in rev-vdW-DF2, 0.49 (43%) in r²SCAN+rVV10, 0.33 (29%) in optB88-vdW and 0.29 (25%) in RPBE. In rev-vdW-DF2, all of them were too strong. RPBE's error is mostly that of NH₃ and two alkanes, which it binds too weakly or not at all. In rev-vdW-DF2, 7 differences between them of over 0.2 eV (0.61 on average) were 25% off, and 100% had the right sign. So rev-vdW-DF2 missed our pass mark (0.2 eV and 25%, with differences under 50% off and 85% right in sign). Trends between faces are barely tested. No measured case had a halogen, a precursor or a large ligand, or was on Mo or a compound.", "No measured case had B, Si, P, a bare cluster or a C–C scission, and the error in an energy of formation grows with each atom.", "A random 75 early fragments were searched again, about three times as hard and from another seed. In rev-vdW-DF2 that found a state over 0.1 eV lower (3% of a mean formation energy) in 6 of them, by at most 0.8 eV. The larger ones among them had had about 50 to 65 starts on PET-MAD, where later ones have 112."], "formation_energy_eV": {"reaction": "2 BH3(g) → B2* + 3 H2(g)", "rev-vdW-DF2": -0.05, "r²SCAN+rVV10": 0.03, "optB88-vdW": 0.09, "RPBE": 0.3, "range": "0.35 eV, 298% of their mean size (0.14 eV without RPBE)", "signs": "differ"}, "formation_energy_per_atom_eV": {"rev-vdW-DF2": -0.02, "r²SCAN+rVV10": 0.02, "optB88-vdW": 0.04, "RPBE": 0.15}, "in_rev-vdW-DF2": {"bonded": "B to 1 Ni and 2 Si; B to 1 Ni and 1 Si", "bonds_to_the_slab_Å": {"B1–Si(s)": [2.05, 2.06], "B1–Ni(s)": [2.24], "B2–Si(s)": [1.92], "B2–Ni(s)": [2.22]}, "own_bonds_Å": {"B1–B2": 1.55}, "bader_charge_e": -1.31, "bader_charges_e": {"B1": -0.32, "B2": -0.99}, "work_function_eV": {"clean": 4.74, "with_it": 4.96}, "d_band_centre_of_the_bonded_atoms_when_clean_eV": -2.67, "largest_move_of_a_slab_atom_Å": 0.29, "wavenumbers_cm-1": "266 283 433 458 522 1185", "poses_and_their_eV_above_it_on_the_structures_mesh": [["B to 1 Ni and 2 Si; B to 1 Ni and 1 Si", 0.0], ["B to 1 Ni and 3 Si (×2)", 0.32], ["B to 2 Ni and 3 Si (×2)", 0.42], ["B to 2 Ni and 2 Si; B to 1 Ni and 3 Si", 0.46]], "structure_Å": "B1 0.00 0.00 1.20; B2 -1.35 -0.77 1.19; Ni(s) -0.69 -0.40 -0.90; Si(s) 1.27 -1.28 0.21; Si(s) -0.47 1.74 0.21; Si(s) -2.66 -1.54 0.01"}, "run_times": ["a search for a fragment's poses with the learned potential PET-MAD (110 atoms): 206 s on 16 vCPUs (AMD EPYC).", "relaxations with a learned potential, and not DFT (110 atoms): 6 s on one shared H100.", "rev-vdW-DF2 relaxation of a slab, 5 runs (108 to 110 atoms): 33 to 140 s each on 16 vCPUs (AMD EPYC, Intel Xeon).", "rev-vdW-DF2 single point on a slab, with a search for lower electronic states, 3 runs (108 to 110 atoms): 17 to 869 s each on 16 vCPUs (AMD EPYC, Intel Xeon).", "r²SCAN+rVV10 single point on a slab, with a search for lower electronic states, 2 runs (108 to 110 atoms): 141 to 151 s each on 16 vCPUs (AMD EPYC).", "optB88-vdW single point on a slab, with a search for lower electronic states, 2 runs (108 to 110 atoms): 29 to 81 s each on 16 vCPUs (AMD EPYC, Intel Xeon).", "RPBE single point on a slab, with a search for lower electronic states, 2 runs (108 to 110 atoms): 36 to 47 s each on 16 vCPUs (AMD EPYC).", "rev-vdW-DF2 force constants of an adsorbate by finite differences in the DFT code (110 atoms): 194 s on 16 vCPUs (AMD EPYC)."]}